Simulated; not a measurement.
{"formula": "Cs4MnAs2S8", "space_group": "P-1", "property": "magnetic ordering temperature, exchange couplings and magnons", "method": {"name": "r²SCAN+rVV10 fit to collinear orders' energies, with a classical Monte Carlo", "program": "The DFT code and UppASD 6.0.2", "known_error": "On insulators in our tests, it came within a quarter of the measured ordering temperature for 8 of 17, and was mostly too high."}, "notes": ["The couplings are from the energies of collinear orders, with the relaxed crystal held. 12 runs were made, in cells of up to 60 atoms. The k-meshes have 6 to 12 points.", "The Curie–Weiss temperature is much rougher than an ordering temperature, and can have the wrong sign where couplings compete.", "A coupling's neighbours are the number of such pairs that an atom of its first site has, on average.", "With the same couplings, quantum spins S would have mean-field and Curie–Weiss temperatures (S + 1)/S times as large as these classical ones.", "For Cr, Mn, Fe and Ni, r²SCAN's couplings are about 1.2 to 2.2 times too strong (judging by Alaei et al., arXiv:2504.15764). Classical spins order too low, which partly hides that in the temperature.", "The remaining notes are on the crystal's structure and ground state.", "Without a U, the gap in r²SCAN+rVV10 of a compound with moments on an open d shell can be several times too narrow.", "r²SCAN+rVV10 can choose the wrong magnetic order, or give one to a crystal that really has none."], "caution": "Some of these results are doubtful; see the notes after them.", "values": {"neel_temperature_K": null, "mean_field_temperature_K": null, "curie_weiss_temperature_K": -27, "model_keeps_the_order": true, "magnon_bandwidth_meV": null, "mean_spins_with_what_they_induce_μB": {"Mn": 5.0}, "chief_couplings": [{"pair": "Mn–Mn", "distance_Å": 4.19, "neighbours": 1, "spins": "opposed", "J_meV": -7.08}]}, "structure": {"cell": {"a": 9.325, "b": 9.421, "c": 11.258, "alpha": 105.17, "beta": 103.27, "gamma": 92.14}, "sites": [["Cs", "2i", 0.0751, 0.4784, 0.2505], ["Cs", "2i", 0.2432, 0.0258, 0.0488], ["Cs", "2i", 0.3826, 0.3158, 0.8775], ["Cs", "2i", 0.401, 0.2596, 0.4886], ["Mn", "2i", 0.1493, 0.8637, 0.5718], ["As", "2i", 0.0461, 0.8886, 0.2741], ["As", "2i", 0.3607, 0.6929, 0.756], ["S", "2i", 0.0074, 0.2561, 0.9143], ["S", "2i", 0.0198, 0.1163, 0.273], ["S", "2i", 0.0961, 0.1649, 0.6098], ["S", "2i", 0.1963, 0.5947, 0.577], ["S", "2i", 0.2655, 0.8683, 0.3837], ["S", "2i", 0.2775, 0.6729, 0.9135], ["S", "2i", 0.3931, 0.9236, 0.7494], ["S", "2i", 0.4345, 0.4097, 0.2363]], "relaxed_in": "r²SCAN+rVV10", "starting_structure": "a measured one from the Crystallography Open Database"}, "ground_state": {"method": "r²SCAN+rVV10", "program": "dft", "energy_above_hull_meV_per_atom": 5, "magnetic_order": "antiferromagnetic"}, "notes_on_the_results": {"notes": ["They are fitted to E = −Σ J e·e over pairs of unit vectors, so a positive J favours parallel spins. There are 4 couplings, out to 10.0 Å, which take in those of longer bonds. Of the couplings, 3 are too small to tell from none, and taken as none. The fit misses the energies by 0.11 meV per spin, where those energies span 7.3 meV per spin. So large a misfit could hide weak couplings that matter, so the results are rough.", "All of one atom's couplings add up to: Mn +7.08 meV. In such a sum each counts as positive where it favours this order. In the model, parallel spins lie 7.1 meV per spin above this order, with the structure held.", "In the model this order is stable against every small turn, so no spiral, canting or other order lies lower.", "In a classical Monte Carlo (UppASD) it is disordered even at a twenty-fifth of the 27 K of mean field, so no ordering temperature or magnons are given. Its couplings of over a twentieth of the strongest join the spins only into small groups."]}, "run_times": {"this_property": ["r²SCAN+rVV10 single point, 12 runs (spin-polarised): from 24 s (30 atoms, 12 k-points) to 62 s (60 atoms, 8 k-points) on 16 vCPUs (AMD EPYC), summing to 7.5 min.", "UppASD, classical Heisenberg Monte Carlo temperature scan with the model's ground state and spin waves (4 spins and 2 couplings per cell, supercells of some thousands of spins): 8 s on 16 vCPUs (AMD EPYC).", "Together these used 2.0 vCPU-hours."]}}